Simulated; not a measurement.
{"formula": "MoSe2", "space_group": "P6_3/mmc", "property": "point defect", "of": {"defect": "interstitial H"}, "method": {"name": "r²SCAN+rVV10 supercell at one k-point, searched from several starting structures in PBEsol, corrected for its size, and set against HSE06's band edges, with the energies of the states that are stable or nearly so from a larger supercell of 114 atoms", "program": "VASP 6.6.1, with our DFT code for the band edges and the permittivity, and pydefect 0.10.1 for the correction", "known_error": "This sort of defect wasn't checked systematically, but donors' levels deeper than 0.1 eV were 0.4 eV from measured ones on average, and anion vacancies' 0.6 eV; formation energies were 0.5 eV off for Schottky and Frenkel pairs, nearly all in halides, and a like calculation of neutral oxygen vacancies was 0.8 eV off; those tests had no larger supercell."}, "notes": ["Charges from +1 to −1 were calculated, in a supercell of 54 atoms whose images lie 9.9 Å apart. There, at one mean-value k-point, away from Γ, VASP relaxed 14 defect structures with PBEsol, and then, with r²SCAN+rVV10, the best at each charge that the defect held. A relaxation stops, often at its first step in the second functional, once it is predicted to gain under 4 meV more in the first or 8 meV in the second, and that gain is counted. One that runs out of steps may have up to 50 meV left. The size correction (after Kumagai and Oba) uses a static permittivity of 6.8 to 16.4 by axis.", "H₂ is taken as no richer than at 1000 K and 1 bar, and all else is at 0 K."], "caution": "Some of these results are doubtful; see the notes after them.", "structure": {"cell": {"a": 3.305, "c": 13.092}, "sites": [["Mo", "2c", "1/3", "2/3", 0.25], ["Se", "4f", "1/3", "2/3", 0.6234]], "relaxed_in": "r²SCAN+rVV10", "starting_structure": "a calculated one from the Materials Project"}, "values": {"host_band_gap_eV": 1.39, "stable_charges": [1, 0, -1], "transition_levels": [{"charges": "+1/0", "above_valence_band_eV": 1.05, "below_conduction_band_eV": 0.34}, {"charges": "0/-1", "above_valence_band_eV": 1.39, "below_conduction_band_eV": 0.0}], "formation_energy_with_fermi_level_at_valence_band_top_eV": {"+1": 0.93, "0": 1.98, "-1": 3.37}, "formation_energy_with_fermi_level_in_mid_gap_eV": 1.63, "growth_for_these_energies": {"favours_the_defect": "most", "chemical_potentials_from_elements_at_0_K_eV": {"H": -0.71}, "in_equilibrium_with": ["H₂ gas at 1000 K and 1 bar"]}, "unpaired_electrons": {"+1": 0, "0": 1, "-1": 0}, "capture_of_a_carrier": {"charge_before": 0, "captures": "hole", "zero_phonon_line_eV": 1.05, "relaxation_energy_eV": 0.14, "mean_phonon_energy_meV": 25, "huang_rhys_factor": 5.5, "classical_barrier_to_nonradiative_capture_eV": 1.5, "emission_peak_if_radiative_eV": 0.91, "emission_width_at_300_K_eV": 0.21}}, "ground_state": {"method": "r²SCAN+rVV10", "program": "our DFT code", "energy_above_hull_meV_per_atom": 0, "magnetic_order": "none"}, "notes_on_the_results": {"notes": ["Aligned by the mean electrostatic potential, HSE06's valence-band top lies 0.22 eV below r²SCAN+rVV10's, and its conduction-band bottom 0.20 eV above r²SCAN+rVV10's, whose gap is 0.98 eV with the supercell's settings. Unless it is said below, a deep level stays put while those edges move, so its depth changes by that edge's shift.", "With r²SCAN+rVV10, VASP also relaxed the states that are stable or nearly so in a larger supercell, of 114 atoms whose images lie 14.4 Å apart, and corrected them likewise. That changed their energies by −0.02 eV at +1, +0.04 eV at 0, +0.10 eV at 0 with the electron trapped, +0.10 eV at 0 with the electron trapped in another way and −0.03 eV at −1. The results include those changes, while the structures, the relaxation that follows a capture and any other state's energy are the first cell's. Counting from the valence-band top, the first cell alone gave (+1/0) at 0.99 eV.", "At a charge of +1, it has 3 Mo at 1.89 to 1.92 Å. At a charge of 0, with one unpaired electron and 53% of the atoms' spin on one Mo, it has 3 Mo at 1.91 to 2.03 Å. At a charge of −1, it has 2 Mo at 1.86 Å.", "At a charge of 0 the defect can capture a hole from the valence-band top, which frees 1.05 eV. The atoms then move, by 1.7 amu^½ Å in mass-weighted distance, and give 0.14 eV to phonons, so the emission peaks at 0.91 eV. By the forces that set off that motion, the phonons' mean energy is 25 meV, and so the Huang–Rhys factor is 5.5. That makes the band 0.14 eV wide at half its height in the cold, and 0.21 eV at 300 K. The two states' parabolas cross 1.5 eV up, which is the classical barrier to capture without light. Any error in HSE06's gap passes into these energies. Stiff modes rule the phonons' mean energy, so the Huang–Rhys factor is a lower bound. In our tests in GaN, this method's emission peaks were 0.15 to 0.9 eV too low.", "The level (0/−1) lies inside r²SCAN's own conduction band, and would leave the gap if it moved with that edge to HSE06's. The level (0/−1) lies so near the conduction-band bottom that the charge −1 may not be stable. Only the nearest neighbours are listed, so longer bonds may be left out.", "The remaining notes are on the crystal's structure and ground state.", "At its size, the gap in r²SCAN+rVV10 is typically 20 to 40% too narrow, by our tests, and can be under half the real one."]}, "run_times": {"this_property": ["Our DFT code, r²SCAN single point, 2 runs (6 atoms): 9 s (98 k-points) and 13 s (363 k-points) on 4 vCPUs (Intel Xeon).", "Our DFT code, r²SCAN single point with band energies, 3 runs (6 atoms): from 6 s (243 k-points, bands at 4 k-points) to 12 s (98 k-points, bands at 18 k-points) on 4 vCPUs, summing to 26 s.", "Our DFT code, HSE06 single point with band energies (6 atoms, 128 k-points, bands at 3 k-points): 28 s on 16 vCPUs (AMD EPYC).", "Our DFT code, r²SCAN DFPT Γ-point phonons, permittivity and Born charges with their ground state (6 atoms, 300 k-points, 300-point k-mesh for the density and further k-points of its own for the field's response): 25 s on 16 vCPUs (AMD EPYC).", "pydefect, finite-size charge corrections, 27 runs: 2 to 6 s each on 4 vCPUs, summing to 74 s.", "Its runs, timed or not, include those on the perfect crystal, and any on an element, but not those behind its hull of competing phases."]}}